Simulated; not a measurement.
{"material": "amorphous Sc₀.₈Ti₀.₂O₁.₆ on InP", "family": "amorphous insulators on silicon, germanium and other cubic channels", "design": {"channel": "InP", "host": "Sc", "guest": "Ti", "share": 0.2, "nitrogen": 0}, "what": "one cell of amorphous Sc₀.₈Ti₀.₂O₁.₆", "formula": "Sc32Ti8O64", "method": "Quenched from the melt with the learned potential PET-MAD, which also gave the vibrations, and relaxed with its cell in r²SCAN (our DFT code). The gap with vibrations is from one snapshot, so its difference from the gap at rest is noisy. A gap is at Γ. It passes over one filled level for every 20 anions, and up to as many empty ones that are spread over fewer than ten atoms. The optical permittivity is from r²SCAN in VASP.", "check_against_measurements": {"summary": "This method failed its check, against internal photoemission from one group on 12 channels and photoemission from seven groups on silicon. Between channels, a change in the insulator's conduction edge over the channel's valence edge was 0.68 eV off (root mean square), where 0.5 was allowed and predicting no change gives 0.70. A change of insulator was 0.69 eV off for electrons, against 0.64, and 0.87 for holes, against 0.92. Without silica, both were about twice as far off as predicting no change. Against internal photoemission, the conduction edges of insulators other than silica lay 0.5 eV too low on silicon, on average, and 0.5 eV too high on germanium. Barriers for holes were 0.7 eV too high on average, and Al₂O₃'s and HfO₂'s on silicon 0.9 to 2.3 eV too high. Nine of the alloy channels weren't compared, SiGe among them. The channel's gap, which the barrier for electrons subtracts, is unchecked, as are the density, the permittivity and the bonds.", "properties": {}}, "caveats": ["By our own rule, a cell is partly crystallised if its cations' strongest Bragg peak is over half a perfect crystal's. Glassy ones have 0.15 to 0.4 of it, and some lie between.", "The hybrid's gaps of these glasses can miss those of real films by about 2 eV either way. Silica's is 9.9 eV against a measured 8.9 (Afanas'ev and Stesmans, 2000)."], "quench_ps": 13.8, "partly_crystallised": false, "density_g_cm3": 3.558, "optical_permittivity_zz": 4.372, "gap_ev": {"r2scan": 3.698, "hse06": 4.945, "dielectric_dependent_pbe0": 5.509, "dielectric_dependent_pbe0_with_vibrations": 5.458}, "cations": {"Sc": {"anions_around": 5.781, "median_bond_angstrom": 2.101}, "Ti": {"anions_around": 5.5, "median_bond_angstrom": 1.929}}, "largest_force_left_ev_angstrom": 0.041, "structure_from_learned_potential": {"lattice_angstrom": [[10.987, 0.0, 0.0], [0.0, 10.987, 0.0], [0.0, 0.0, 10.987]], "sites_fractional": [["O", 0.1619, 0.9125, 0.1465], ["Sc", 0.2341, 0.9628, 0.5107], ["Sc", 0.8796, 0.5772, 0.1332], ["Sc", 0.0819, 0.3406, 0.1107], ["O", 0.6001, 0.9564, 0.0558], ["O", 0.7107, 0.357, 0.308], ["O", 0.9101, 0.3992, 0.1354], ["Sc", 0.1692, 0.0705, 0.0317], ["Sc", 0.9074, 0.758, 0.6341], ["Ti", 0.3066, 0.1481, 0.726], ["O", 0.8962, 0.9386, 0.2216], ["O", 0.8263, 0.1262, 0.0379], ["Sc", 0.1116, 0.906, 0.7713], ["Sc", 0.3516, 0.4851, 0.7842], ["O", 0.7997, 0.6907, 0.7681], ["O", 0.2119, 0.8372, 0.3771], ["O", 0.6734, 0.1228, 0.2193], ["O", 0.4018, 0.4422, 0.9555], ["Sc", 0.3444, 0.2601, 0.9753], ["O", 0.4374, 0.8849, 0.8248], ["Sc", 0.8154, 0.7765, 0.3216], ["Sc", 0.2377, 0.3752, 0.5332], ["O", 0.2849, 0.0801, 0.877], ["O", 0.2577, 0.6652, 0.2268], ["O", 0.1123, 0.5107, 0.0471], ["Ti", 0.4102, 0.7478, 0.9151], ["O", 0.6226, 0.0604, 0.4818], ["Ti", 0.4481, 0.8229, 0.6509], ["O", 0.1193, 0.2476, 0.9616], ["Sc", 0.2903, 0.5358, 0.0902], ["O", 0.4569, 0.5262, 0.1954], ["O", 0.09, 0.0678, 0.4552], ["Sc", 0.5703, 0.7856, 0.1451], ["O", 0.9644, 0.1736, 0.7689], ["O", 0.8588, 0.1191, 0.5355], ["O", 0.7629, 0.5398, 0.9632], ["O", 0.4278, 0.6603, 0.7463], ["Sc", 0.1788, 0.662, 0.6236], ["O", 0.0317, 0.6897, 0.5184], ["O", 0.8111, 0.838, 0.4974], ["O", 0.8837, 0.2006, 0.2957], ["Ti", 0.5478, 0.3943, 0.2477], ["Sc", 0.7661, 0.7283, 0.9434], ["O", 0.598, 0.4792, 0.79], ["Ti", 0.7555, 0.9984, 0.1295], ["O", 0.4108, 0.9552, 0.5413], ["Sc", 0.1195, 0.6787, 0.3551], ["O", 0.9808, 0.7097, 0.235], ["O", 0.6673, 0.8843, 0.2771], ["Sc", 0.4991, 0.0961, 0.1503], ["O", 0.1656, 0.0546, 0.6698], ["O", 0.2788, 0.3004, 0.7867], ["Sc", 0.0724, 0.3233, 0.7929], ["O", 0.6219, 0.3677, 0.1004], ["O", 0.1789, 0.5093, 0.7319], ["O", 0.4613, 0.7672, 0.2918], ["O", 0.5616, 0.6891, 0.9699], ["O", 0.3896, 0.8205, 0.0711], ["O", 0.7423, 0.7086, 0.1391], ["Sc", 0.7842, 0.2728, 0.1507], ["O", 0.555, 0.5071, 0.407], ["O", 0.2468, 0.8311, 0.6483], ["O", 0.6031, 0.8636, 0.6439], ["O", 0.0802, 0.2895, 0.6041], ["O", 0.0603, 0.7302, 0.7583], ["Sc", 0.399, 0.6154, 0.3662], ["Sc", 0.2767, 0.2295, 0.2702], ["Sc", 0.55, 0.0397, 0.8657], ["Sc", 0.5432, 0.5561, 0.6203], ["O", 0.9586, 0.4597, 0.8192], ["O", 0.1984, 0.352, 0.3667], ["Sc", 0.0743, 0.5946, 0.8866], ["Ti", 0.7174, 0.4779, 0.4334], ["O", 0.938, 0.9358, 0.6993], ["Sc", 0.5841, 0.4956, 0.9706], ["O", 0.2711, 0.3544, 0.1326], ["Sc", 0.8777, 0.0422, 0.8716], ["O", 0.4654, 0.2554, 0.2843], ["O", 0.653, 0.3043, 0.5221], ["O", 0.9507, 0.6901, 0.9926], ["Sc", 0.7464, 0.9796, 0.609], ["Ti", 0.3016, 0.8497, 0.2226], ["O", 0.1101, 0.1647, 0.1908], ["Sc", 0.002, 0.0752, 0.3006], ["O", 0.2425, 0.5772, 0.4671], ["O", 0.2708, 0.6525, 0.9296], ["O", 0.5103, 0.1739, 0.9795], ["O", 0.4715, 0.7088, 0.5206], ["O", 0.4004, 0.9849, 0.2836], ["O", 0.7997, 0.5869, 0.3424], ["Sc", 0.7385, 0.188, 0.4075], ["O", 0.0503, 0.9598, 0.9361], ["O", 0.7159, 0.0378, 0.7888], ["O", 0.7343, 0.533, 0.5899], ["Sc", 0.5289, 0.9038, 0.4062], ["Sc", 0.9931, 0.8421, 0.086], ["Sc", 0.5105, 0.1975, 0.5538], ["O", 0.4071, 0.4387, 0.6131], ["O", 0.4759, 0.1372, 0.7228], ["O", 0.3243, 0.1293, 0.1094], ["Ti", 0.0116, 0.1376, 0.6043], ["O", 0.8266, 0.8986, 0.9941], ["O", 0.3252, 0.2023, 0.5457], ["Sc", 0.7851, 0.5096, 0.7757]]}, "structure_after_r2scan": {"lattice_angstrom": [[11.067, -0.122, -0.083], [-0.122, 10.956, -0.013], [-0.083, -0.013, 10.954]], "sites_fractional": [["O", 0.168, 0.9067, 0.1388], ["Sc", 0.236, 0.9666, 0.5116], ["Sc", 0.8762, 0.5784, 0.1337], ["Sc", 0.0813, 0.3407, 0.1078], ["O", 0.6002, 0.9573, 0.0536], ["O", 0.7109, 0.3581, 0.3117], ["O", 0.9124, 0.4015, 0.1367], ["Sc", 0.1695, 0.0711, 0.0323], ["Sc", 0.9046, 0.7552, 0.6324], ["Ti", 0.3057, 0.1506, 0.7274], ["O", 0.8971, 0.9413, 0.2232], ["O", 0.8272, 0.1291, 0.0408], ["Sc", 0.1081, 0.9078, 0.7719], ["Sc", 0.3459, 0.4931, 0.7861], ["O", 0.8003, 0.6875, 0.769], ["O", 0.2173, 0.8417, 0.3741], ["O", 0.6747, 0.1233, 0.219], ["O", 0.4032, 0.4448, 0.9556], ["Sc", 0.3449, 0.2616, 0.9751], ["O", 0.4351, 0.8886, 0.8266], ["Sc", 0.8164, 0.7783, 0.3214], ["Sc", 0.2391, 0.3751, 0.5366], ["O", 0.2809, 0.0833, 0.8786], ["O", 0.2569, 0.6633, 0.2283], ["O", 0.1163, 0.5097, 0.0419], ["Ti", 0.413, 0.7479, 0.9121], ["O", 0.6293, 0.0486, 0.4773], ["Ti", 0.4478, 0.8269, 0.6517], ["O", 0.1193, 0.2465, 0.9602], ["Sc", 0.2919, 0.5381, 0.0884], ["O", 0.4536, 0.522, 0.202], ["O", 0.0866, 0.0624, 0.4569], ["Sc", 0.5707, 0.7833, 0.1437], ["O", 0.9677, 0.1713, 0.7684], ["O", 0.8594, 0.1196, 0.5351], ["O", 0.7632, 0.5384, 0.9653], ["O", 0.4321, 0.6644, 0.7446], ["Sc", 0.174, 0.6642, 0.623], ["O", 0.0295, 0.6962, 0.5149], ["O", 0.8022, 0.8333, 0.4998], ["O", 0.8827, 0.2077, 0.2986], ["Ti", 0.5475, 0.3938, 0.2513], ["Sc", 0.7658, 0.728, 0.9424], ["O", 0.5978, 0.4802, 0.7895], ["Ti", 0.7544, 0.9982, 0.1306], ["O", 0.4153, 0.9602, 0.5358], ["Sc", 0.1206, 0.6831, 0.3545], ["O", 0.9796, 0.7124, 0.2354], ["O", 0.6694, 0.8831, 0.2741], ["Sc", 0.5, 0.0961, 0.1497], ["O", 0.1652, 0.0537, 0.6702], ["O", 0.2795, 0.3039, 0.7859], ["Sc", 0.0735, 0.3242, 0.7917], ["O", 0.6209, 0.3698, 0.1044], ["O", 0.1734, 0.5078, 0.7288], ["O", 0.4636, 0.76, 0.2895], ["O", 0.564, 0.6885, 0.9681], ["O", 0.391, 0.8112, 0.0691], ["O", 0.7418, 0.7071, 0.1396], ["Sc", 0.7831, 0.2759, 0.153], ["O", 0.5562, 0.5087, 0.412], ["O", 0.2483, 0.8335, 0.6471], ["O", 0.6009, 0.872, 0.6556], ["O", 0.0813, 0.2876, 0.6027], ["O", 0.0586, 0.7307, 0.7573], ["Sc", 0.3971, 0.6118, 0.3689], ["Sc", 0.2783, 0.2334, 0.2672], ["Sc", 0.5542, 0.0417, 0.8645], ["Sc", 0.5439, 0.5574, 0.6221], ["O", 0.9564, 0.4565, 0.8201], ["O", 0.209, 0.3568, 0.3672], ["Sc", 0.0705, 0.5944, 0.8856], ["Ti", 0.7172, 0.4797, 0.4347], ["O", 0.9358, 0.9345, 0.6968], ["Sc", 0.5845, 0.4946, 0.9698], ["O", 0.2699, 0.3559, 0.13], ["Sc", 0.8784, 0.0461, 0.8769], ["O", 0.4667, 0.2515, 0.2836], ["O", 0.6391, 0.2903, 0.5209], ["O", 0.9502, 0.6904, 0.9937], ["Sc", 0.7503, 0.9788, 0.6115], ["Ti", 0.3046, 0.8461, 0.2208], ["O", 0.1102, 0.1656, 0.1917], ["Sc", 0.9976, 0.0826, 0.3031], ["O", 0.2388, 0.5848, 0.4684], ["O", 0.274, 0.6469, 0.92], ["O", 0.5086, 0.1748, 0.9785], ["O", 0.4772, 0.7159, 0.5191], ["O", 0.4112, 0.9772, 0.2762], ["O", 0.7989, 0.5895, 0.3455], ["Sc", 0.7362, 0.1864, 0.4091], ["O", 0.0474, 0.9609, 0.936], ["O", 0.7196, 0.0449, 0.7901], ["O", 0.7365, 0.5277, 0.5931], ["Sc", 0.5332, 0.8928, 0.4066], ["Sc", 0.9931, 0.8435, 0.0878], ["Sc", 0.5055, 0.1712, 0.5472], ["O", 0.3997, 0.4509, 0.613], ["O", 0.4724, 0.1345, 0.7238], ["O", 0.325, 0.1307, 0.1111], ["Ti", 0.0121, 0.1344, 0.6045], ["O", 0.8255, 0.8991, 0.9956], ["O", 0.3222, 0.1972, 0.5459], ["Sc", 0.7844, 0.5055, 0.7783]]}, "run_times": ["r²SCAN and HSE06 on the channel's crystal in our DFT code (8 atoms): 28 s on 16 vCPUs (AMD EPYC).", "melt, quench and vibrations of the glass with PET-MAD, 6 runs (104 atoms): 1,713 to 5,032 s each on 4 vCPUs (AMD EPYC).", "r²SCAN relaxation of the glass in our DFT code, 6 runs (104 atoms): 136 to 363 s each on 16 vCPUs (AMD EPYC).", "levels of the glass in our DFT code, once with HSE06 and twice with dielectric-dependent PBE0, 6 runs (104 atoms): 237 to 515 s each on 16 vCPUs (AMD EPYC, Intel Xeon).", "melt and quench of the insulator on the channel with PET-MAD, 10 runs (243 atoms): 676 to 1,397 s each on 16 vCPUs (AMD EPYC, Intel Xeon).", "r²SCAN relaxation of the stack in our DFT code, 10 runs (243 atoms): 240 to 429 s each on 16 vCPUs (AMD EPYC, Intel Xeon)."]}